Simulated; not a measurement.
{"formula": "Tl2Zn(SeO4)2·6H2O", "space_group": "P2_1/c", "property": "relaxed structure and formation energy", "method": {"name": "r²SCAN", "program": "our DFT code", "known_error": "On oxides and halides in our tests, it missed measured formation enthalpies by 0.07 eV per atom and volumes by 1% on average. Its competing phases and elements may have used any of our builds. Put on one zero, their energies agreed within 0.13 meV per atom in nine of ten, but about one magnetic run in fifty ended in another state."}, "notes": ["A learned potential took the relaxation's first steps, and DFT finished it. No distortion of lower symmetry was looked for, except any that an order of spins or orbitals brings, so the crystal may be unstable against one.", "The values with spin–orbit coupling rest on a further run, with no atom moved. All the others leave it out. In our tests on six compounds, our DFT code and VASP differed by 0.01 eV per atom on average in the coupling's effect on the formation energy.", "The hull is built from a list of measured and predicted phases of these elements, in the same method. Most of those were relaxed by a learned potential and then loosely by DFT, which in a few left the potential's cell as it was.", "Without spin–orbit coupling, which lowers free atoms of Tl, Pb, Bi and Po, the cohesive energy is too high.", "The formation energy leaves out zero-point energy, which matters with so much hydrogen.", "A label such as H1 counts that element's sites, in the structure's order.", "Our list of phases has no other structure of this formula, so none was compared.", "The gap in r²SCAN is typically 20 to 30% too narrow, by our tests.", "With spin–orbit coupling a gap in r²SCAN is usually too narrow, so it needn't be nearer the real one than the gap without."], "caution": "Some of these results are doubtful; see the notes after them.", "values": {"formation_energy_eV_per_atom": -1.029, "energy_above_hull_meV_per_atom": 0, "cohesive_energy_eV_per_atom": 3.56, "band_gap_eV": 4.5, "gap_is_direct": true, "least_direct_gap_eV": 4.5, "density_g_per_cm3": 4.06, "volume_Å3_per_atom": 11.45, "magnetic_order": "none", "formation_energy_with_spin_orbit_eV_per_atom": -1.015, "band_gap_with_spin_orbit_eV": 4.36, "least_direct_gap_with_spin_orbit_eV": 4.36, "dimensions_of_bonding": 3, "is_polar": false, "nearest_neighbours_Å": {"H–O": 0.98, "Se–O": 1.64, "Zn–O": 2.04, "Tl–O": 2.8}, "neighbours": {"Tl": "8 O at 2.80 to 3.29 Å [2 more O at 3.69 to 3.72 Å]", "Zn": "6 O (2 at 2.04, 2 at 2.12 and 2 at 2.13 Å) [ZnO₆ octahedron]", "H1, H3 and H4": "1 O at 0.98 Å, facing 1 O at 1.76 to 1.81 Å (O–H···O 169 to 174°)", "H2, H5 and H6": "1 O at 0.98 to 0.99 Å, facing 1 O at 1.70 to 1.74 Å (O–H···O 170 to 175°)", "Se": "4 O (1 at 1.64, 2 at 1.65 and 1 at 1.66 Å) [SeO₄ tetrahedron]", "O1 and O6": "1 Se at 1.65 to 1.66 Å and 1 Tl at 2.80 to 2.91 Å (Se–O–Tl 108 to 115°)", "O2 and O3": "2 H at 0.98 to 0.99 Å (106 to 108° apart), 1 Zn at 2.12 to 2.13 Å and 1 Tl at 3.08 to 3.20 Å (Zn–O–Tl 131 to 138°)", "O4 and O7": "1 Se at 1.64 to 1.65 Å and 2 Tl at 2.95 to 3.29 Å", "O5": "2 H at 0.98 Å (106° apart) and 1 Zn at 2.04 Å"}, "shortest_distances_of_other_pairs_Å": {"Tl–Se": 3.64}, "lowest_mixture_of_other_formulas": [{"formula": "ZnSeO4·6H2O", "space_group": "P4_12_12", "share_of_atoms": 0.774, "formation_energy_eV_per_atom": -1.054, "structure_is_from": "the Materials Project"}, {"formula": "Tl2SeO4", "space_group": "P2_12_12_1", "share_of_atoms": 0.226, "formation_energy_eV_per_atom": -0.91, "structure_is_from": "the Materials Project"}], "energy_above_that_mixture_meV_per_atom": -7}, "structure": {"cell": {"a": 6.32, "b": 12.525, "c": 9.294, "beta": 105.17}, "sites": [["Tl", "4e", 0.3483, 0.1557, 0.6384], ["Zn", "2a", 0, 0, 0], ["H", "4e", 0.0051, 0.1859, 0.8573], ["H", "4e", 0.0669, 0.5966, 0.7649], ["H", "4e", 0.0984, 0.1235, 0.2467], ["H", "4e", 0.3183, 0.0866, 0.2105], ["H", "4e", 0.3256, 0.6399, 0.5254], ["H", "4e", 0.3357, 0.5555, 0.4032], ["Se", "4e", 0.2654, 0.6338, 0.09], ["O", "4e", 0.031, 0.6771, 0.1166], ["O", "4e", 0.0327, 0.1115, 0.834], ["O", "4e", 0.1664, 0.1089, 0.1654], ["O", "4e", 0.2239, 0.5628, 0.9367], ["O", "4e", 0.2951, 0.5646, 0.4974], ["O", "4e", 0.3947, 0.5576, 0.231], ["O", "4e", 0.4247, 0.7368, 0.0813]], "relaxed_in": "r²SCAN", "before_relaxation": {"source": "a calculated one from the Materials Project", "space_group": "P2_1/c", "cell": {"a": 6.457, "b": 12.84, "c": 9.416, "beta": 105.06}, "sites": [["Tl", "4e", 0.3496, 0.1456, 0.6281], ["Zn", "2a", 0, 0, 0], ["H", "4e", 0.0044, 0.1842, 0.8572], ["H", "4e", 0.069, 0.5985, 0.7668], ["H", "4e", 0.1017, 0.1259, 0.2438], ["H", "4e", 0.3217, 0.0896, 0.2081], ["H", "4e", 0.322, 0.6399, 0.5264], ["H", "4e", 0.3313, 0.559, 0.3998], ["Se", "4e", 0.2626, 0.6397, 0.0948], ["O", "4e", 0.0275, 0.6799, 0.1223], ["O", "4e", 0.0296, 0.1108, 0.8324], ["O", "4e", 0.1702, 0.1097, 0.1633], ["O", "4e", 0.2236, 0.5703, 0.9399], ["O", "4e", 0.2908, 0.5661, 0.4946], ["O", "4e", 0.3946, 0.5628, 0.234], ["O", "4e", 0.4188, 0.7429, 0.0879]]}}, "notes_on_the_results": {"notes": ["Through its 8 O, Tl shares edges with 1 Tl and 2 Se, and corners with 2 Tl, 2 Zn and 2 Se. Through its 6 O, Zn shares corners with 4 Tl. Through its 4 O, Se shares edges with 2 Tl, and corners with 2 Tl.", "The formation energy is relative to hcp Tl, hcp Zn, H₂ molecules, trigonal Se and O₂ molecules.", "The relaxed crystal is itself among the listed phases, one from the Materials Project, and the Materials Project or the COD lists a sample in its space group.", "No moments survive from a start with parallel spins.", "The band gap is direct, at the zone-boundary point k = (0.5, 0, 0). Here k is in the reciprocal axes of the conventional cell.", "Its band edges weren't searched for again with spin–orbit coupling, so its gap with that may be too wide."]}, "run_times": {"relaxation_and_ground_state": ["The learned potential PET-MAD, first guess at the structure, which DFT may not use (62 atoms): 21 s on 4 vCPUs (AMD EPYC).", "Our DFT code, r²SCAN single point, 2 runs (62 atoms, 12 k-points): 11 s and 13 s (spin-polarised) on 16 vCPUs (AMD EPYC).", "Our DFT code, r²SCAN relaxation, 2 runs (62 atoms): 24 s (63 k-points, 2 steps) and 30 s (12 k-points, 10 steps) on 16 vCPUs (AMD EPYC).", "Our DFT code, r²SCAN single point with band energies, 3 runs (62 atoms, 12 k-points): from 13 s (bands at 10 k-points) to 39 s (bands at 69 k-points) on 16 vCPUs (AMD EPYC), summing to 73 s.", "Our DFT code, r²SCAN+SOC single point with band energies (62 atoms, 12 k-points, bands at 10 k-points): 39 s on 16 vCPUs (AMD EPYC).", "Together these used 52 vCPU-minutes."]}}